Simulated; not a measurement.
{"property": "capture of carriers at a defect's level", "host": "wurtzite AlN", "formula": "AlN", "space_group": "P6_3mc", "defect": "Sb on a site of N", "symbol": "Sb_N", "level": "(+4/+3)", "series": ["Capture at the levels of Sb_N in wurtzite AlN", "Capture at the (+4/+3) level of Sb_N in wurtzite AlN, alone and with a neighbouring defect", "Capture at the (+4/+3) level of defects on a site of N in wurtzite AlN", "Capture at the (+4/+3) level of Sb on an anion's site, in several hosts"], "method": "Every value is calculated by DFT, and not measured, in our plane-wave PAW DFT code. Each is under its method's name: the screened hybrid HSE06; DD-r²SCAN, which is r²SCAN with a share of 1/ε∞ = 0.236 of unscreened exact exchange; the middle-range hybrid HISS; or plain r²SCAN, whose gap is too narrow. The cell has 160 sites, on r²SCAN's lattice, with one mean-value k-point and smooth cutoffs centred on 480 eV (HSE06 and HISS) and 510 eV (DD-r²SCAN and r²SCAN). Each charge's start came from a search of many sites, shapes and spins in r²SCAN and HSE06. HSE06 relaxed those starts. To find two states that a downhill path joins, one charge's structure is then given the other charge and relaxed. Each method relaxed both states at those spins, and followed each along the line through the minima, with closed shells kept unpolarised. Lower electronic states were searched for at both minima's structures, and not at the other points. The points take a looser SCF tolerance than the default, which moved a test's energy by under 0.2 meV. Where the carrier leaves its orbital on the defect, the difference of the two curves is extended as a straight line. Levels have Kumagai and Oba's correction (Phys. Rev. B 89, 195205), and count from that method's own band edges. The ions beyond the cell are added, as a second vibration that a point charge displaces, to the relaxation energies, Huang–Rhys factors, light, barriers and cross-sections. Cross-sections follow Alkauskas, Yan and Van de Walle (Phys. Rev. B 90, 075202), on each method's anharmonic curves. All take HSE06's electron–phonon coupling with the bands within 26 meV of the edge, uncorrected for the cell's charge, and a point charge's Sommerfeld factor at HSE06's harmonic mean mass. That analysis is by our own code. There is no spin–orbit coupling, dispersion term, vibrational entropy or narrowing of the gap by vibrations.", "lab_check": {"result": "This kind missed most of the marks that were set before it was compared with measurements. Only its levels passed. The figures are HSE06's, mostly for Si, Ge and GaN, and no gate oxide or silicon nitride was checked.", "levels": "Passed in HSE06 and DD-r²SCAN, and missed in the other two. 55 of 57 were found, and missed by 0.13 eV on average (10% of the gap), and by up to 0.67. DD-r²SCAN's missed by 0.13, HISS's by 0.18 and r²SCAN's by 0.28. Differences within a host missed by 0.14 eV, which is 90% of their mean size, though those over 0.2 eV had the right sign in 93% of pairs. The only three in oxides (Ga₂O₃ and ZnO) were all about 0.4 eV too shallow (34 to 71% of their depth). HSE06's gaps of GaN and AlN are 8% too narrow, and the other hybrids' 5 to 16% too wide. Oxides' gaps may be further off.", "relaxation_energies": "Missed. 20 were too large by 0.17 eV on average (53% of the measured mean), as an offset and not a factor, and the other hybrids' were larger still. In GaN about 0.07 eV of that comes from how the measured ones are defined. Changes within a host were good to 28%, and those over 0.1 eV had the right sign in 96% of pairs. Ten phonon energies were 37% too low, largely as they leave out the ions beyond the cell.", "light": "Missed. All 16 energies were too low, by 0.45 eV on average (17%; DD-r²SCAN's missed by 12% and HISS's by 11%) and by up to 1.3 in ZnO, though changes over 0.2 eV within a host all had the right sign. Ten widths in GaN were within 11% on average, but their order was unreliable.", "cross_sections": "Missed badly. 30 of 44 got a value. The 16 that release under three times their relaxation energy were off by a median factor of 10, and by up to 10⁵. The other 14 were off by a median factor of about 6,000, and by up to 10¹⁰ or more, nearly all too low, as were all 7 at attractive centres.", "barriers": "Missed. The cross-sections' own had a value for only 11, which missed by 0.02 eV on average, or as much as their size. Of the 16 classical barriers on the curves, 8 were under 0.1 eV, and the rest were 0.12 to 2.3 eV. So a high barrier or a small cross-section here doesn't show that the real capture is slow."}, "known_error": "A random sample, of 69 levels of 25 defects, was repeated in HSE06 in a cell about twice as large, at one k-point. In gaps over 2 eV the levels moved by 0.3% of the gap on average, the relaxation energies by 1.5% of their mean and the barriers by 5% of theirs. In narrower gaps those were 1.3%, 7% and 27%, the last mostly in a few cases. Cross-sections typically moved under twofold, but at worst by over 10⁵ (in Ge). By the later, fuller set of those repeats, about one in nine distances between the minima, and one in seven Huang–Rhys factors, moved by 10% or more. Searching 26 crossings in all coordinates changed their barriers by about 20% of their mean, and lowered 5 by over 0.1 eV. In a small cell, VASP's HSE06 repeated 172 sums of the two relaxation energies to 0.3% of their mean in the wider gaps, and to 0.5% in the narrower. In one more it ended in another electronic state, and was 55% higher. A barrier that rests on an extended curve is rough. Searching 47 defects again, with three times the random moves, found a state that was over 0.1 eV lower at 5 of their 154 stable charges (3%), all in oxides.", "definitions": "Q is the mass-weighted distance along the straight line from the higher charge's minimum (x = 0) to the lower's (x = 1). A charge's relaxation energy is its energy at the other's structure above its own minimum. Its phonon energy is from the cell's curvature along Q about that minimum, and its Huang–Rhys factor counts the phonons in its relaxation. A barrier on the curves is the least classical energy at which the two states meet, with the carrier at its band's edge. Tunnelling or a crossing off the line can make a real activation energy far lower, and a repulsive centre's field adds to it. Marcus's is (released − λ)²/4λ, for the mean relaxation energy λ, where the two are within twofold. A capture is inverted if it releases more than the final charge's relaxation energy. Light's energies are vertical ones, between the level and that band's edge. They're given where they lie in the gap and both charges keep the carrier on the defect, and don't show that it glows. A width is at half height, for a Gaussian. It takes one vibration along the line for all those in the cell, and so is narrower than they would give wherever soft and stiff ones both take part. A cross-section is for direct capture by many phonons alone, into one final structure, and is the coefficient over √(3kT/m), with the density-of-states mass. It leaves out capture through excited or hydrogen-like states, other vibrations, Auger capture and light, so a real one can be far larger. The carrier is taken to be in its band, though many oxides trap holes by themselves. A host's atom between the sites, with an empty site beside it, has sometimes just swung aside by about 1 Å, with its bonds whole. A small v is a vacancy.", "notes_with_values_in_HSE06_unless_they_name_another_method": ["Some of these results are doubtful; see the notes after them."], "band_gap_eV": {"HSE06": 5.59, "DD-r²SCAN": 6.65, "HISS": 6.62, "r²SCAN": 4.91}, "level_above_valence_band_eV": {"HSE06": 0.53, "DD-r²SCAN": 0.84, "HISS": 0.84, "r²SCAN": -0.14}, "distance_between_the_minima_u½Å": {"HSE06": 5.71, "DD-r²SCAN": 5.51, "HISS": 5.69, "r²SCAN": 4.9}, "longest_move_of_an_atom_Å": {"HSE06": 0.44, "DD-r²SCAN": 0.43, "HISS": 0.45, "r²SCAN": 0.38}, "part_of_each_relaxation_energy_from_ions_beyond_the_cell_eV": 0.2, "states": [{"charge": 4, "net_spin_μB": 0, "structure_in_HSE06": "One Al lies between the sites, with 3 N at 1.80 to 1.92 Å, 3 Al at 2.51 to 2.64 Å and 1 Sb at 2.54 Å. One Sb lies 0.76 Å from a 4-fold site of N, with 2 N at 2.12 to 2.29 Å and 3 Al at 2.54 to 2.68 Å. One Al lies between the sites, with 4 N at 1.84 to 1.95 Å and 2 Al at 2.52 to 2.53 Å. A 4-fold site of Al is empty, 4.03 Å from the Al, 1.70 Å from the Sb and 1.02 Å from the Al. A 4-fold site of Al is empty, 1.06 Å from the Al, 1.49 Å from the Sb and 3.96 Å from the Al. The two empty sites are 3.07 Å apart. Of the host's other atoms, these have drawn together: Al–N from 3.08 to 2.23 Å. Of the host's other atoms, these have drawn apart: Al–N from 1.90 to 2.86 Å.", "relaxation_energy_eV": {"HSE06": 0.89, "DD-r²SCAN": 0.93, "HISS": 1.04, "r²SCAN": 0.69}, "phonon_energy_meV": {"HSE06": 20, "DD-r²SCAN": 21, "HISS": 23, "r²SCAN": 17}, "Huang_Rhys_factor": {"HSE06": 37.0, "DD-r²SCAN": 36.0, "HISS": 39.0, "r²SCAN": 30.0}}, {"charge": 3, "net_spin_μB": 1, "structure_in_HSE06": "One Sb lies 0.49 Å from a 4-fold site of N, with 1 N at 2.18 Å and 4 Al at 2.49 to 2.57 Å. One Al lies between the sites, with 4 N at 1.85 to 1.93 Å, 2 Al at 2.51 to 2.52 Å and 1 Sb at 2.57 Å. A 4-fold site of Al is empty, 1.50 Å from the Sb and 1.07 Å from the Al. Those two atoms are 2.57 Å apart. Of the host's other atoms, these have drawn together: Al–N from 3.08 to 2.20 Å. Of the host's other atoms, these have drawn apart: Al–N from 1.90 to 2.95 Å.", "relaxation_energy_eV": {"HSE06": 1.55, "DD-r²SCAN": 1.59, "HISS": 1.71, "r²SCAN": 1.32}, "phonon_energy_meV": {"HSE06": 20, "DD-r²SCAN": 20, "HISS": 20, "r²SCAN": 20}, "Huang_Rhys_factor": {"HSE06": 71.0, "DD-r²SCAN": 71.0, "HISS": 76.0, "r²SCAN": 57.0}}], "electron_capture": {"reaction": "Sb_N(+4) + e⁻ → Sb_N(+3)", "centre": "attractive", "energy_released_eV": {"HSE06": 5.06, "DD-r²SCAN": 5.81, "HISS": 5.78, "r²SCAN": 5.05}, "barrier_rests_on_an_extended_curve_in": "HSE06, DD-r²SCAN, HISS and r²SCAN", "barrier_on_the_curves_eV": {"HSE06": "over 2.5", "DD-r²SCAN": "over 2.5", "HISS": "over 2.5", "r²SCAN": "over 2.5"}, "Marcus's_barrier_eV": {"HSE06": "over 2.5", "DD-r²SCAN": "over 2.5", "HISS": "over 2.5", "r²SCAN": "over 2.5"}, "emitted_light_eV": {"HSE06": 3.52, "DD-r²SCAN": 4.21, "HISS": 4.07, "r²SCAN": 3.73}, "its_width_at_0_K_eV": {"HSE06": 0.51, "DD-r²SCAN": 0.53, "HISS": 0.53, "r²SCAN": 0.52}, "doubts_on_the_cross_section": "In HSE06 the capture releases over three times its relaxation energy, where one vibration gives far too little, and other routes usually take over. An attractive centre often captures much faster through its hydrogen-like states.", "direct_multiphonon_cross_section_at_300_K_cm²": {"HSE06": "under 1e-24", "DD-r²SCAN": "under 1e-24", "HISS": "under 1e-24", "r²SCAN": "under 1e-24"}, "in_HSE06": {"coupling_eV_per_u½Å": 0.0062, "coupling_taken_at": "Sb_N(+3)", "Sommerfeld_factor_at_300_K": 43.0}}, "hole_capture": {"reaction": "Sb_N(+3) + h⁺ → Sb_N(+4)", "centre": "repulsive", "energy_released_eV": {"HSE06": 0.53, "DD-r²SCAN": 0.84, "HISS": 0.84, "r²SCAN": -0.14}, "barrier_on_the_curves_eV": {"HSE06": 0.06, "DD-r²SCAN": 0.0, "HISS": 0.02}, "Marcus's_barrier_eV": {"HSE06": 0.1, "DD-r²SCAN": 0.04, "HISS": 0.05, "r²SCAN": 0.33}, "absorbed_light_that_frees_the_carrier_eV": {"HSE06": 2.08, "DD-r²SCAN": 2.43, "HISS": 2.55, "r²SCAN": 1.17}, "doubts_on_the_cross_section": "With the coupling at Sb_N(+3) instead, HSE06 gives 2.8e-24 cm². A point charge overstates the repulsion of so heavy or weakly screened a carrier.", "direct_multiphonon_cross_section_at_300_K_cm²": {"HSE06": 1e-22, "DD-r²SCAN": 7.4e-22, "HISS": 4.7e-22, "r²SCAN": "under 1e-24"}, "its_range_among_the_hybrids_in_decades": 0.9, "in_HSE06": {"coupling_eV_per_u½Å": 0.015, "coupling_taken_at": "Sb_N(+4)", "Sommerfeld_factor_at_300_K": 3.2e-08, "coefficient_at_300_K_cm³_per_s": 9.3e-16, "cross_section_cm²": {"150 K": "under 1e-24", "450 K": 1.5e-21}, "its_activation_energy_near_300_K_eV": 0.19}}, "agreement_between_methods": {"the_level_lies": {"in the gap's lower half": "HSE06, DD-r²SCAN and HISS", "outside the gap": "r²SCAN"}, "the_lower_barrier_on_the_curves_is": {"the hole's": "HSE06, DD-r²SCAN, HISS and r²SCAN"}, "the_electron's_capture_is": {"inverted": "HSE06, DD-r²SCAN, HISS and r²SCAN"}, "the_hole's_capture_is": {"not inverted": "HSE06, DD-r²SCAN, HISS and r²SCAN"}, "range_of_λ_among_the_hybrids_as_percent_of_its_mean": 12}, "atoms_in_HSE06": {"orbital_that_takes_the_carrier": "By Löwdin's projections at x = 0.5 and one k-point, which can make like atoms differ, it has 47% on Sb1 (mostly p), 14% on N2 (mostly p) and 5% on N5 (mostly p), and 2% on the half of the atoms that is furthest from the defect.", "bonds_and_near_distances_that_change_most_Å_from_+4_to_+3": ["N2–Sb1 2.291 → 3.002", "Al7–Sb1 2.930 → 3.228", "Al6–Sb1 2.771 → 2.540", "N2–Al5 2.122 → 1.894", "Al3–Al2 2.513 → 2.739", "Al4–Al2 2.610 → 2.801"], "columns": "atom | place at x = 0, in Å from the defect's middle | move to x = 1, in Å | moments at x = 0 and 1, in μB | Bader charges likewise", "nearest_atoms": ["Sb1 | 0.22 -0.37 0.36 | 0.43 -0.02 -0.07 | 0.00 0.43 | 0.16 -0.47", "Al1 | 0.92 -0.55 -2.22 | -0.02 0.00 -0.04 | 0.00 0.02 | 2.48 2.48", "Al2 | -1.37 1.03 1.77 | 0.21 -0.29 -0.19 | 0.00 0.08 | 2.44 2.42", "N1 | -0.54 0.34 -1.49 | 0.02 -0.04 0.07 | 0.00 0.00 | -2.15 -2.13", "N2 | -2.03 -0.46 0.74 | -0.28 -0.02 0.02 | 0.00 0.09 | -2.26 -2.43", "N3 | -0.70 0.45 3.34 | -0.03 -0.01 -0.03 | 0.00 0.04 | -2.46 -2.47", "N4 | -0.77 2.40 0.72 | 0.01 -0.07 0.03 | 0.00 0.03 | -2.46 -2.47", "N5 | 2.45 0.40 -1.88 | 0.01 0.01 -0.04 | 0.00 0.07 | -2.44 -2.42", "N6 | 0.89 -2.38 -1.94 | -0.02 0.00 -0.02 | 0.00 0.02 | -2.46 -2.45", "N7 | 0.92 -0.53 -4.17 | -0.02 0.01 -0.02 | 0.00 0.00 | -2.53 -2.54", "Al3 | -2.31 3.30 1.26 | 0.00 -0.09 0.06 | 0.00 0.00 | 2.48 2.48", "Al4 | -0.62 2.27 3.94 | -0.06 -0.01 -0.06 | 0.00 0.00 | 2.48 2.48", "Al5 | -3.89 0.42 1.28 | 0.00 -0.01 0.03 | 0.00 0.01 | 2.47 2.48", "Al6 | 2.61 0.59 1.39 | 0.08 0.06 0.01 | 0.00 0.03 | 2.41 2.42", "Al7 | -2.23 -0.52 -1.24 | -0.01 -0.01 0.10 | 0.00 0.01 | 2.49 2.49"]}, "curves_in_HSE06": {"columns": "x | Q in u½Å | the cell's energy in eV above its own minimum, of Sb_N(+4) | of Sb_N(+3). Brackets mark a point that the curve leaves out, as one charge's electrons are changing their state there or before it, and a dash one that wasn't obtained.", "points": ["-0.81 | -4.60 | 2.692 | –", "-0.66 | -3.78 | 1.473 | (4.321)", "-0.49 | -2.80 | 0.634 | (3.192)", "-0.38 | -2.14 | 0.321 | 2.639", "0.00 | 0.00 | 0.000 | 1.347", "0.25 | 1.43 | 0.070 | 0.760", "0.50 | 2.86 | 0.226 | 0.343", "0.75 | 4.28 | 0.432 | 0.088", "1.00 | 5.71 | 0.686 | 0.000", "1.32 | 7.52 | 1.102 | 0.158", "1.61 | 9.19 | 1.701 | 0.624", "1.89 | 10.81 | 2.571 | 1.422", "2.18 | 12.44 | (3.793) | 2.613"]}, "host_crystal": {"primitive_cell_Å": ["3.1071 0.0000 0.0000", "-1.5536 2.6908 0.0000", "0.0000 0.0000 4.9789"], "supercell_matrix": [[-4, 0, 0], [1, -2, 2], [2, 5, 0]], "nearest_image_Å": 12.4, "means_over_directions_in_r²SCAN": {"optical_permittivity": 4.24, "static_permittivity": 8.23, "mean_longitudinal_optical_phonon_meV": 113}, "masses_of_one_band_and_valley_in_HSE06": {"electron": {"density_of_states": 0.3, "harmonic_mean": 0.3}, "hole": {"density_of_states": 1.6, "harmonic_mean": 0.64}}}, "notes_on_the_results": {"notes_with_values_in_HSE06_unless_they_name_another_method": ["Sb_N(+4) is never the lowest charge (a negative U), by at least 0.24 eV: +6 and +3 are equal at 0.71 eV from the valence band's edge.", "In the search for starts Sb_N(+4) had another spin within 0.1 eV, so its spin is undecided.", "In r²SCAN the search's lowest Sb_N(+4) had a net spin of 2 μB, but that method's values here are at HSE06's spin.", "At the other charge's structure Sb_N(+4) has a lower electronic state than the one whose values are given: by 0.26 eV in HSE06 (net spin 2 μB), 0.41 eV in DD-r²SCAN (net spin 2 μB), 0.36 eV in HISS (net spin 2 μB) and 0.27 eV in r²SCAN (net spin 2 μB).", "This Sb_N(+3) lies 0.06 eV above the lowest that was found at that charge, which has a net spin of 3 μB against this one's 1. The level between the two charges' lowest states is at 0.47 eV from the valence band's edge.", "One carrier changes the net spin by only 1 μB, so no single capture joins the two charges' lowest states.", "In HSE06, DD-r²SCAN, HISS and r²SCAN the charge correction of Sb_N(+4) is large or fits poorly, so the level is less sure.", "In r²SCAN the level lies outside the gap, so one of the two charges would give up its carrier to a band."]}, "run_times": ["HSE06 relaxation and search for lower electronic states in our DFT code, 3 runs (160 atoms): 16 to 22 s each on one H100.", "HSE06 in our DFT code: both charges' relaxations, the points of both curves, and the searches for lower electronic states (160 atoms): 168 s on one H100.", "HSE06 relaxation of the perfect supercell, and band edges in the primitive cell, in our DFT code (160 atoms): 16 s on one H200.", "HSE06 electron–phonon couplings with the band edges in our DFT code (160 atoms): 90 s on one H100.", "DD-r²SCAN in our DFT code: both charges' relaxations, the points of both curves, and the searches for lower electronic states (160 atoms): 198 s on one H100.", "DD-r²SCAN relaxation of the perfect supercell, and band edges in the primitive cell, in our DFT code (160 atoms): 17 s on one H200.", "HISS in our DFT code: both charges' relaxations, the points of both curves, and the searches for lower electronic states (160 atoms): 187 s on one H100.", "HISS relaxation of the perfect supercell, and band edges in the primitive cell, in our DFT code (160 atoms): 34 s on one H200.", "r²SCAN in our DFT code: both charges' relaxations, the points of both curves, and the searches for lower electronic states (160 atoms): 604 s on 32 vCPUs (AMD EPYC 9755).", "r²SCAN relaxation of the perfect supercell, and band edges in the primitive cell, in our DFT code (160 atoms): 12 s on one H200."]}